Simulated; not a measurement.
{"molecule": "F2", "what": "The cross section and rate for the ionisation of fluorine by electrons, with its polarisability, in the gas", "formula": "F2", "smiles": "FF", "about": "Each species is calculated as one molecule in vacuum, in its lowest form found. Molecules are chosen to fill series, and some have never been made.", "series": ["The ions of diatomic halogens, in the gas", "The ions of the elements' diatomic molecules, in the gas"], "method": {"structure": "The lowest form found of the neutral, a singlet, from starts that the learned potential OrbMol-v2 proposed. It was relaxed in ωB97X-D3(BJ), in PySCF.", "cross_section": "The binary-encounter-Bethe (BEB) model of Kim and Rudd (Phys. Rev. A 50, 3954), a formula with no fitted constant, on the binding and kinetic energies of Hartree–Fock orbitals from PySCF 2.15.1. Those are in def2-TZVP. The level with the largest share (100%) of the orbital that ωB97X-D3(BJ)'s ion lacks is moved to ωB97M-V's vertical ionisation energy, as is any that lies above that, and the others keep Hartree–Fock's energies, which are often too deep. The rates depend strongly on those levels, so they're rougher than the peak. It's the total over all the ions that a collision gives, but leaves out excitation followed by autoionisation. Orbitals of like energies are listed together.", "on_G₀W₀'s_levels": "The same sum, on ωB97X-D3(BJ)'s orbitals in that basis, with their binding energies from PySCF's G₀W₀ (density-fitted, by analytic continuation), and with no level moved. Each estimates a band of the photoelectron spectrum, without spin–orbit coupling, though beyond about 20 eV a real band often breaks up into satellites. Levels that DFT puts deeper than 40 eV only keep DFT's energies, and are marked so. A level's make-up is Löwdin's, in the free atoms' orbitals.", "dipole_and_polarisability": "ωB97M-V without its VV10 term, in PySCF, with all electrons in x2c-TZVPPall and diffuse functions. The polarisability is the electronic part alone, from the dipole in small static fields."}, "checks_against_measurements": ["On 13 measured peak cross sections of main-group molecules (etchants, CO2 and halides of Si, Ga, Ge and Sn), BEB on Hartree–Fock's levels is off by a mean of 1.54 Å² (20.6%), and it misses the limits that were set beforehand (20% in values, 50% in their differences, and 85% of those with the right sign). Its mean signed error is -9.8%, and its largest is 3.71 Å². Its differences between related molecules are 38% off, and 10 of the 11 that are clearly not zero have the right sign. On those 13, BEB on G₀W₀'s levels is off by 22.7%, and misses the limits too. On 7 more (alcohols, oxides of nitrogen and C2H2), which are too few to judge, the two are off by 12.5% and 20.6%, or 16.1% and 19.5% with a rough value for SiMe4.", "The rates, and the cross sections away from the peak, aren't checked.", "On 240 measured photoelectron bands up to 20 eV, of 50 small closed-shell molecules with no metal (matched in order), G₀W₀ is off by a mean of 0.24 eV (1.6%) and at most 1.0 eV, which passes the limit of 3% that was set beforehand. On 58 measured first bands of closed shells, many with heavy atoms, G₀W₀ is off by a mean of 0.15 eV (1.3%) and at most 0.5 eV, which passes the limit of 3% that was set beforehand. Radicals' aren't checked.", "On 16 measured polarisabilities (of hydrides, halides, three metallocenes and OsO4), ωB97M-V is off by a mean of 0.31 Å³ (3.6%), which passes the limit of 6% that was set beforehand, as do its trends. Its mean signed error is -2.2%, and its largest is 0.93 Å³. Its differences between related molecules are 11% off, and 23 of the 23 that are clearly not zero have the right sign."], "vertical_ionisation_energy_eV": {"ωB97M-V": 15.73, "PBE0-D3(BJ)": 15.68, "r²SCAN-D4": 15.44, "B2GP-PLYP-D3(BJ)": 15.56, "CCSD(T)": 15.72}, "Hartree–Fock_orbitals_[binding_eV,kinetic_eV,electrons]": [[18.0, 100.6, 4, "moved to the ionisation energy"], [20.8, 84.9, 2], [22.3, 84.3, 4], [40.5, 120.5, 2], [48.5, 100.0, 2], [719.1, 1013.6, 4]], "BEB_cross_section_Å²": {"20 eV": 0.186, "30 eV": 0.839, "50 eV": 1.7, "70 eV": 2.12, "100 eV": 2.37, "200 eV": 2.29, "500 eV": 1.58, "1000 eV": 1.02}, "its_peak": {"eV": 128, "Å²": 2.42}, "BEB_rate_coefficient_for_Maxwellian_electrons_m³_per_s": {"kT = 2 eV": {"value": 3.2e-18, "with_the_methods'_highest_and_lowest_ionisation_energies": [3.2e-18, 3.8e-18]}, "kT = 3 eV": {"value": 6.4e-17, "with_the_methods'_highest_and_lowest_ionisation_energies": [6.4e-17, 7.1e-17]}, "kT = 5 eV": {"value": 8.6e-16, "with_the_methods'_highest_and_lowest_ionisation_energies": [8.6e-16, 9.2e-16]}, "kT = 10 eV": {"value": 8e-15, "with_the_methods'_highest_and_lowest_ionisation_energies": [8e-15, 8.3e-15]}}, "on_G₀W₀'s_levels": {"G₀W₀_levels_[binding_eV,kinetic_eV,electrons,make-up]": [[15.8, 101.4, 4, "100% F 2p"], [19.6, 83.2, 4, "100% F 2p"], [21.0, 90.8, 2, "90% F 2p"], [35.5, 122.5, 2, "94% F 2s"], [40.8, 99.9, 2, "91% F 2s", "DFT's"], [676.8, 1013.0, 4, "100% F 1s", "DFT's"]], "BEB_cross_section_Å²": {"20 eV": 0.194, "30 eV": 0.952, "50 eV": 1.88, "70 eV": 2.33, "100 eV": 2.58, "200 eV": 2.47, "500 eV": 1.69, "1000 eV": 1.09}, "its_peak": {"eV": 125, "Å²": 2.62}, "BEB_rate_coefficient_for_Maxwellian_electrons_m³_per_s": {"kT = 2 eV": 3.4e-18, "kT = 3 eV": 7.1e-17, "kT = 5 eV": 9.7e-16, "kT = 10 eV": 9e-15}, "agreement": "Its first level, at 15.77 eV, is within 1% of ωB97M-V's vertical ionisation energy without its spin–orbit shift. Its peak is 8% above that on Hartree–Fock's levels, and its rate at kT = 3 eV is 10% above theirs."}, "in_ωB97M-V": {"dipole_moment_D": 0.0, "mean_polarisability_Å³": 1.23}, "atoms_in_ωB97X-D3(BJ)_Å": "F 0.000 0.000 0.000; F -1.380 -0.028 -0.020", "run_times": ["ωB97X-D3(BJ) relaxations of a neutral species, with its vibrations, and its single points in four functionals and with spin–orbit coupling, and its ions at that structure, its Hartree–Fock orbitals and its dipole in small fields, in PySCF (2 atoms): 28 s on 4 vCPUs (AMD EPYC).", "ωB97X-D3(BJ) single points of a neutral and its cation, with the neutral's Hartree–Fock orbitals and G0W0 levels, in PySCF (2 atoms): 5 s on 4 vCPUs (AMD EPYC)."]}